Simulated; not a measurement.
{"formula": "Hf6SnC", "space_group": "R-3", "property": "Mössbauer parameters", "of": {"nucleus": "119Sn"}, "method": {"name": "r²SCAN", "program": "dft", "known_error": "In our tests its isomer shifts missed 27 measured ones by 0.12 mm/s on average, and its splittings were typically a quarter off, and too large for tin(II)."}, "notes": ["The parameters are for atoms at rest. Velocities are for the γ ray of 23.87 keV. The splitting has the sign of eQVzz, for the excited level's tabulated quadrupole moment Q of −132 mb (Stone, IAEA, INDC(NDS)-0833, 2021).", "The isomer shift is against CaSnO₃ or SnO₂, from the density at the nucleus by a straight line that is fitted to the measured shifts of 27 sites. How well it ranks similar crystals hasn't been tested.", "Spin–orbit coupling is left out, which can move the gradients at and beside Hf and Sn. In our tests it moved some heavy elements' by next to nothing, and Bi's in Bi₂Se₃ by over half."], "values": {"sites": {"Sn": {"isomer_shift_mm_per_s": 1.48, "quadrupole_splitting_mm_per_s": -0.45, "Vzz_1e21_V_per_m2": 5.48, "asymmetry": 0, "Vzz_axis": "along c"}}}, "structure": {"cell": {"a": 8.565, "c": 7.589}, "sites": [["Hf", "18f", 0.0829, 0.2516, 0.6574], ["Sn", "3a", 0, 0, 0], ["C", "3b", 0, 0, 0.5]], "relaxed_in": "r²SCAN", "starting_structure": "a calculated one from the Alexandria database"}, "ground_state": {"method": "r²SCAN", "program": "dft", "energy_above_hull_meV_per_atom": 76, "magnetic_order": "none"}, "notes_on_the_results": {"notes": ["By Löwdin's projections, Sn's valence shell holds 1.26 s and 3.17 p electrons, of which the p orbital along the axis of Vzz holds 1.04 electrons, and the two across it 1.07 each on average. These counts move charge from anions to cations, so they compare only between sites with like neighbours, and to about 0.03 electron. In our tests an imbalance of under 0.2 electron followed the gradient poorly. In a few test crystals an s electron was worth about +3.6 mm/s of shift, and a p electron −0.4."]}, "run_times": {"this_property": ["r²SCAN single point with electric field gradients, 2 runs (8 atoms): 14 s (1,280 k-points) and 21 s (2,500 k-points) on 16 vCPUs.", "r²SCAN single point (8 atoms, 540 k-points): 23 s on 4 vCPUs (AMD EPYC).", "Together these used 11 vCPU-minutes."]}}